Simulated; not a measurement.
{"formula": "NbFe4Al3", "space_group": "P4/mmm", "property": "plasma frequency and Fermi velocity", "method": {"name": "r²SCAN", "program": "The DFT code and BoltzTraP2 26.3.1", "known_error": "In our tests on 28 metals, its plasma frequencies missed the measured ones by 13% in the median and were mostly too high, most of all in the magnets Fe and FeSn, at 1.7 and 2.6 times the measured."}, "notes": ["BoltzTraP2 interpolated the bands from 189 irreducible k-points. The sums over the Fermi surface are at 300 K, without spin–orbit coupling. The plasma frequency is Drude's, unscreened. All electrons are taken to have one mean free path λ, which isn't calculated. Correlations that make electrons heavier are left out.", "These are the figures of the magnetic order that is given, and can change much with that order.", "The remaining notes are on the crystal's structure and ground state.", "r²SCAN puts the magnetic metals Cr, Fe and Co too low in energy beside many of their compounds, so one that has been made can seem unstable, most of all where that element is among its competing phases.", "r²SCAN can give a metal moments that are too large, or that the real one lacks, and can choose the wrong order."], "structure": {"cell": {"a": 4.208, "c": 5.854}, "sites": [["Nb", "1a", 0, 0, 0], ["Fe", "4i", 0, 0.5, 0.2571], ["Al", "1b", 0, 0, 0.5], ["Al", "1c", 0.5, 0.5, 0], ["Al", "1d", 0.5, 0.5, 0.5]], "relaxed_in": "r²SCAN", "starting_structure": "a calculated one from the Alexandria database"}, "values": {"plasma_frequency_eV": 3.66, "rms_fermi_velocity_1e5_m_per_s": 3.23, "resistivity_times_mean_free_path_1e-16_ohm_m2": 12.8, "lowest_plasma_frequency_eV": 1.77, "highest_plasma_frequency_eV": 4.3, "resistivity_times_mean_free_path_along_best_axis_1e-16_ohm_m2": 9.52, "resistivity_times_mean_free_path_along_worst_axis_1e-16_ohm_m2": 41.9}, "ground_state": {"method": "r²SCAN", "program": "dft", "energy_above_hull_meV_per_atom": 97, "magnetic_order": "antiferromagnetic"}, "notes_on_the_results": {"notes": ["The plasma frequency is 4.30 eV in the ab plane and 1.77 along c, with a root mean square of 3.66. On their own k-mesh, these sums have 0.64 states per eV and atom at the Fermi level.", "The resistivity times λ is 9.52 × 10⁻¹⁶ Ω m² in the ab plane and 41.9 along c, with a harmonic mean of 12.8."]}, "run_times": {"this_property": ["r²SCAN single point with band energies, 3 runs (8 atoms, 864 k-points, spin-polarised): from 13 s (bands at 84 k-points) to 22 s (bands at 320 k-points) on 16 vCPUs (AMD EPYC), summing to 53 s.", "BoltzTraP2, band interpolation and Boltzmann transport, 2 runs (8 atoms, 10 bands): 5 s (84 irreducible k-points) and 5 s (189 irreducible k-points) on 4 vCPUs (Intel Xeon).", "Together these used 15 vCPU-minutes."]}}